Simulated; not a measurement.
{"material": "GaN with B on 4.17% of the cation sites, as a (0001) film at +3% biaxial strain", "series": ["GaN with 2 B on cation sites, in a cell of 48 formula units, as a film: the strain changes", "GaN with n B on cation sites, in a cell of 48 formula units, as a film at +3% strain: the number n changes"], "method": "Plane-wave PAW DFT in our DFT code, with static nuclei, in a neutral periodic cell of 48 formula units, Ga46B2N48. Structures were searched with the learned potential PET-MAD, which also proposed the steps, and relaxed on r²SCAN+rVV10's forces at the k-point (¼, ¼, ¼). Values in r²SCAN, PBEsol and LDA are each relaxed again in that functional, on its own lattice, and HSE06's are single points on the r²SCAN+rVV10 structures. Energies, gaps and charges are taken on four k-points that include Γ, after a search for lower electronic states, which also tries spin in the main method, and in the others if the gap is narrow. A gap is between the last filled and the first empty level there, a defect's included. The smooth cutoff is centred at 570 eV, or 510 eV in HSE06. The film is a bulk cell with no surfaces, whose plane is held at this strain from the same composition's stress-free wurtzite phase (positive is tensile). Its height is free. The cations are in one fixed quasi-random arrangement. Coordinations are Hoppe's effective ones, with their weighted bond lengths. The layered structure is the wurtzite's own cell, relaxed with each column's mean buckling held at zero, so it needn't be a minimum. Two cells' levels are lined up by the mean electrostatic potential at their N atoms. There is no vibrational, surface or interface energy.", "known_errors": ["The checks against measurements give mean differences, for r²SCAN+rVV10 unless another method is named. Our marks were set beforehand. A value's is in brackets, and changes between compositions or stresses have to be within 50% of their size, with 80% going the right way.", "The lattice constant a, against AlScN and GaScN films: 0.8% off on 13 values (mark 1%); the changes are 31% off; 9 of 9 go the right way. This met our marks.", "The ratio c/a, against AlScN, AlBN, GaScN and ZnMgO films: 0.9% off on 20 values (mark 1.5%); the changes are 33% off; 12 of 12 go the right way. This met our marks.", "The HSE06 gap, against AlScN, AlBN, AlYN and ZnMgO films: 12% off on 13 values (mark 10%); the changes are 39% off; 7 of 8 go the right way. This missed our marks.", "The dopant's share past which rock salt is lower than wurtzite, against where it first appears in films: 33% off on 4 values (mark 25%). This missed our marks. It's 49% against 35 to 40% in AlScN, 37% against 58% in ZnMgO, and 19% against 30% in AlCrN.", "Other dopants weren't checked, nor the effects of vacancies or strain.", "VASP's r²SCAN+rVV10 differs by 1% on 7 energies (of 339 meV per formula unit on average).", "In undoped crystals, on 33 energies (of 350 meV per formula unit on average), the differences from the RPA are 3% for r²SCAN+rVV10, 5% for r²SCAN, 9% for PBEsol, 6% for LDA and 4% for HSE06.", "A doped cell's stress-free phases are searched twice, the second time harder. So a lower form may remain.", "Another quasi-random arrangement of the dopants changed 36 energies between phases by 5% on average, and 27 meV per formula unit at most."], "energy_over_the_wurtzite_phase_meV_per_formula_unit": {"layered hexagonal (held flat)": {"r²SCAN+rVV10": 419.2, "r²SCAN": 418.6, "PBEsol": 402.8, "LDA": 421.9, "HSE06": 423.4, "methods_agree_on_the_sign": "yes"}}, "lowest_of_these": {"r²SCAN+rVV10": "wurtzite", "r²SCAN": "wurtzite", "PBEsol": "wurtzite", "LDA": "wurtzite", "HSE06": "wurtzite"}, "changes": {"from": "GaN with B on 4.17% of the cation sites, as a (0001) film at 0% biaxial strain", "the layered hexagonal (held flat) phase's energy over the wurtzite phase's, in meV per formula unit": {"r²SCAN+rVV10": -119.7, "r²SCAN": -107.5, "PBEsol": -114.3, "LDA": -124.0, "HSE06": -109.2, "methods_agree_on_the_sign": "yes"}, "the wurtzite phase's gap, in eV": {"r²SCAN+rVV10": -0.37, "r²SCAN": -0.37, "PBEsol": -0.34, "LDA": -0.34, "HSE06": -0.39, "methods_agree_on_the_sign": "yes"}, "the wurtzite phase's last filled and first empty levels, in eV": {"HSE06": [0.1, -0.29]}}, "phases": {"wurtzite": {"search": "PET-MAD relaxed 17 starts, of which 17 kept this phase, and r²SCAN+rVV10 refined 1.", "r²SCAN+rVV10": {"a_A": 3.245, "c_A": 5.06, "c_over_a": 1.559, "mean_u": 0.3832, "least_and_most_buckling_of_a_column_A": [0.56, 0.75], "volume_per_cation_site_A3": 23.08, "by_element": {"Ga": {"coordination": 4.0, "bond_A": 1.971, "bader_charge_e": 1.65}, "B": {"coordination": 4.0, "bond_A": 1.681, "bader_charge_e": 2.17}, "N": {"coordination": 3.8, "bond_A": 1.945, "bader_charge_e": -1.68}}, "mean_stress_in_the_plane_GPa": 12.3}, "r²SCAN": {"a_A": 3.252, "c_A": 5.072}, "PBEsol": {"a_A": 3.251, "c_A": 5.071}, "LDA": {"a_A": 3.22, "c_A": 5.026}, "gap_eV": {"r²SCAN+rVV10": 2.1, "r²SCAN": 2.1, "PBEsol": 1.65, "LDA": 1.89, "HSE06": 2.98}}, "layered hexagonal (held flat)": {"r²SCAN+rVV10": {"a_A": 3.245, "c_A": 4.861, "c_over_a": 1.498, "mean_u": 0.5, "least_and_most_buckling_of_a_column_A": [0.0, 0.0], "volume_per_cation_site_A3": 22.17, "by_element": {"Ga": {"coordination": 3.4, "bond_A": 1.913, "bader_charge_e": 1.7}, "B": {"coordination": 3.0, "bond_A": 1.518, "bader_charge_e": 2.26}, "N": {"coordination": 3.1, "bond_A": 1.863, "bader_charge_e": -1.72}}, "mean_stress_in_the_plane_GPa": -0.9}, "r²SCAN": {"a_A": 3.252, "c_A": 4.902}, "PBEsol": {"a_A": 3.251, "c_A": 4.876}, "LDA": {"a_A": 3.22, "c_A": 4.825}, "gap_eV": {"r²SCAN+rVV10": 2.13, "r²SCAN": 2.09, "PBEsol": 1.65, "LDA": 1.92, "HSE06": 2.97}, "last_filled_and_first_empty_levels'_shifts_from_the_wurtzite_phase_eV": {"HSE06": [0.18, 0.18]}}}, "r²SCAN+rVV10_structure_of_the_wurtzite_phase": {"cell_A": [[9.736, 0.0, 0.0], [0.0, 11.242, 0.0], [0.0, 0.0, 10.121]], "fractional_positions": {"Ga": "0.0005 0.9982 0.0003; 0.1683 0.2477 0.0002; 0.9978 0.1661 0.2494; 0.1674 0.4144 0.2505; 0.0044 0.0009 0.4997; 0.1688 0.2425 0.5000; 0.9992 0.1664 0.7509; 0.1669 0.4155 0.7501; 0.0005 0.5004 0.0000; 0.1672 0.7521 0.0001; 0.9959 0.6663 0.2504; 0.1719 0.9187 0.2556; 0.0025 0.5004 0.5005; 0.1721 0.7547 0.4998; 0.9992 0.6679 0.7499; 0.1691 0.9182 0.7429; 0.3345 0.9987 0.9977; 0.4992 0.2498 0.0002; 0.3355 0.1601 0.2552; 0.5011 0.4220 0.2505; 0.4981 0.2441 0.5000; 0.3339 0.1636 0.7436; 0.5014 0.4172 0.7499; 0.3335 0.5000 0.9995; 0.5047 0.7493 0.0051; 0.3385 0.6653 0.2496; 0.5001 0.9149 0.2555; 0.3333 0.4987 0.5009; 0.4971 0.7535 0.4932; 0.3349 0.6672 0.7504; 0.4980 0.9162 0.7425; 0.6652 0.9991 0.9994; 0.8325 0.2516 0.0004; 0.6665 0.1678 0.2497; 0.8311 0.4243 0.2505; 0.6614 0.0016 0.5004; 0.8332 0.2516 0.5001; 0.6668 0.1668 0.7506; 0.8317 0.4188 0.7498; 0.6660 0.5059 0.0059; 0.8281 0.7473 0.0057; 0.8279 0.9117 0.2504; 0.6646 0.5030 0.4933; 0.8310 0.7491 0.4934; 0.6661 0.6672 0.7475; 0.8328 0.9149 0.7495", "B": "0.3340 0.0000 0.5043; 0.6653 0.6682 0.2554", "N": "0.9990 0.9958 0.1942; 0.1691 0.2461 0.1938; 0.9986 0.1666 0.4413; 0.1685 0.4119 0.4429; 0.9991 0.9998 0.6917; 0.1665 0.2486 0.6918; 0.9991 0.1662 0.9437; 0.1668 0.4154 0.9426; 0.0017 0.5001 0.1923; 0.1675 0.7517 0.1938; 0.0033 0.6695 0.4420; 0.1900 0.9286 0.4501; 0.0005 0.5005 0.6929; 0.1675 0.7499 0.6920; 0.9986 0.6683 0.9441; 0.1681 0.9179 0.9366; 0.3366 0.9965 0.1878; 0.4992 0.2521 0.1938; 0.3339 0.1419 0.4499; 0.4981 0.4130 0.4420; 0.3341 0.9996 0.6656; 0.5004 0.2501 0.6919; 0.3342 0.1645 0.9373; 0.5022 0.4176 0.9438; 0.3326 0.4997 0.1915; 0.5226 0.7407 0.2012; 0.3331 0.6652 0.4410; 0.4775 0.9282 0.4493; 0.3336 0.4999 0.6933; 0.5009 0.7492 0.6858; 0.3353 0.6680 0.9443; 0.4993 0.9148 0.9375; 0.6646 0.0000 0.1930; 0.8315 0.2547 0.1927; 0.6673 0.1671 0.4418; 0.8336 0.4191 0.4421; 0.6668 0.0000 0.6921; 0.8332 0.2513 0.6929; 0.6665 0.1664 0.9429; 0.8309 0.4192 0.9437; 0.6655 0.5246 0.2010; 0.8099 0.7381 0.2004; 0.6638 0.6696 0.4163; 0.8324 0.9174 0.4422; 0.6660 0.5019 0.6866; 0.8320 0.7490 0.6869; 0.6659 0.6673 0.9377; 0.8327 0.9142 0.9438"}}, "run_times": ["one phase's search with PET-MAD, and its r²SCAN+rVV10 relaxations in our DFT code (96 atoms): 129 s on 4 vCPUs (AMD EPYC).", "one phase's search with PET-MAD, and its r²SCAN+rVV10 relaxations in our DFT code (96 atoms): 105 s on 8 vCPUs (AMD EPYC).", "one phase's r²SCAN+rVV10 relaxations in our DFT code as a clamped film, with starts and steps from PET-MAD (96 atoms): 122 s on 8 vCPUs (AMD EPYC).", "one route's r²SCAN+rVV10 relaxations and elastic bands in our DFT code, with starts and steps from PET-MAD (96 atoms): 372 s on 8 vCPUs (AMD EPYC).", "r²SCAN+rVV10 single points in our DFT code, with a search for lower electronic states and Bader charges (96 atoms): 456 s on 8 vCPUs (AMD EPYC).", "the phases, bands and saddle relaxed again in r²SCAN, in our DFT code, with steps from PET-MAD (96 atoms): 1,027 s on 8 vCPUs (Intel Xeon).", "r²SCAN single points in our DFT code, with a search for lower electronic states (96 atoms): 125 s on 8 vCPUs (Intel Xeon).", "the phases, bands and saddle relaxed again in PBEsol, in our DFT code, with steps from PET-MAD (96 atoms): 315 s on 8 vCPUs (AMD EPYC).", "PBEsol single points in our DFT code, with a search for lower electronic states (96 atoms): 119 s on 8 vCPUs (Intel Xeon).", "the phases, bands and saddle relaxed again in LDA, in our DFT code, with steps from PET-MAD (96 atoms): 666 s on 8 vCPUs (Intel Xeon).", "LDA single points in our DFT code, with a search for lower electronic states (96 atoms): 54 s on 8 vCPUs (AMD EPYC).", "HSE06 single points in our DFT code, with a search for lower electronic states (96 atoms): 29 s on one H100."]}